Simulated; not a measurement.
{"series": "Ti adatoms at steps of Rh", "what_changes": "the step", "about": "These values are gathered from the members' own records, and the series may have further members that aren't given here. A pair of members is compared in the methods that have both. The methods disagree on it if two put it in opposite orders, each by more than any stated margin, and it's otherwise too close to tell if one is within that margin. Signs are counted likewise. A percentage is null where the mean size is within the margin. Agreement between methods doesn't show that they're right.", "quantities": [{"quantity": "barrier for hopping along the step's foot, in eV", "methods_and_checks": ["Plane-wave PAW in the DFT code. Sites and paths were searched on a learned potential that was corrected to each member's first method, and were converged in every semilocal one, while any hybrid's values are single points. The steps lie only four to six rows apart, and wider terraces weren't tried. That, the slab's thinness and its k-mesh can each move a small value by a large part of itself. A barrier for hopping is the highest saddle on the lowest route that was found from the adatom's lowest site to a copy of it, less that site's energy. Against 5 measured barriers along steps, r²SCAN+rVV10's median error is 35% (0.27 eV), and against 10 measured Ehrlich–Schwoebel barriers it is 0.15 eV (120% of their mean size), with 0.68 eV the worst. PBEsol's are 39% and 136%, and RPBE's 30% and 98%. Always guessing the median measured value would err by 18% and 0.05 eV (44%), so both miss our marks. It was noticed afterwards that one measured descent probably counts from a trap at the step's brink. Counted so, r²SCAN+rVV10's median error falls to 0.10 eV (85%), which still misses. Real steps have kinks, at which descent can be easier."], "members": [{"member": "a B step (with a triangular microfacet) of Rh(111)", "note": "Its own record lists a doubt.", "PBEsol": 0.156, "r²SCAN+rVV10": 0.154, "RPBE": 0.125}, {"member": "a close-packed step of Rh(100)", "note": "Its own record lists a doubt.", "PBEsol": 0.679, "r²SCAN+rVV10": 0.689, "RPBE": 0.645}, {"member": "an A step (with a square microfacet) of Rh(111)", "note": "Its own record lists a doubt.", "PBEsol": 0.472, "r²SCAN+rVV10": 0.457, "RPBE": 0.445}], "agreement": {"margin": 0.02, "all methods": {"on_each_member's_sign": {"agree": 3, "disagree": 0}, "on_each_pair's_order": {"agree": 3, "disagree": 0}}, "r²SCAN+rVV10 against PBEsol": {"on_each_member's_sign": {"agree": 3, "disagree": 0}, "on_each_pair's_order": {"agree": 3, "disagree": 0}, "mean_difference": -0.00233, "mean_absolute_difference_as_percent_of_the_mean_size": 2.1, "mean_absolute_difference_in_changes_between_members_as_percent_of_their_mean_size": 4.8}, "RPBE against PBEsol": {"on_each_member's_sign": {"agree": 3, "disagree": 0}, "on_each_pair's_order": {"agree": 3, "disagree": 0}, "mean_difference": -0.0307, "mean_absolute_difference_as_percent_of_the_mean_size": 7.0, "mean_absolute_difference_in_changes_between_members_as_percent_of_their_mean_size": 1.3}}}, {"quantity": "Ehrlich–Schwoebel barrier, by a hop, in eV", "methods_and_checks": ["Plane-wave PAW in the DFT code. Sites and paths were searched on a learned potential that was corrected to each member's first method, and were converged in every semilocal one, while any hybrid's values are single points. The steps lie only four to six rows apart, and wider terraces weren't tried. That, the slab's thinness and its k-mesh can each move a small value by a large part of itself. An Ehrlich–Schwoebel barrier is the descent's saddle less that of the terrace's hop. Against 5 measured barriers along steps, r²SCAN+rVV10's median error is 35% (0.27 eV), and against 10 measured Ehrlich–Schwoebel barriers it is 0.15 eV (120% of their mean size), with 0.68 eV the worst. PBEsol's are 39% and 136%, and RPBE's 30% and 98%. Always guessing the median measured value would err by 18% and 0.05 eV (44%), so both miss our marks. It was noticed afterwards that one measured descent probably counts from a trap at the step's brink. Counted so, r²SCAN+rVV10's median error falls to 0.10 eV (85%), which still misses. Real steps have kinks, at which descent can be easier."], "members": [{"member": "a B step (with a triangular microfacet) of Rh(111)", "note": "Its own record lists a doubt.", "PBEsol": 0.649, "r²SCAN+rVV10": 0.683, "RPBE": 0.611}, {"member": "a close-packed step of Rh(100)", "note": "Its own record lists a doubt.", "PBEsol": 0.806, "r²SCAN+rVV10": 0.86, "RPBE": 0.726}, {"member": "an A step (with a square microfacet) of Rh(111)", "note": "Its own record lists a doubt.", "PBEsol": 0.722, "r²SCAN+rVV10": 0.741, "RPBE": 0.669}], "agreement": {"margin": 0.02, "all methods": {"on_each_member's_sign": {"agree": 3, "disagree": 0}, "on_each_pair's_order": {"agree": 3, "disagree": 0}}, "r²SCAN+rVV10 against PBEsol": {"on_each_member's_sign": {"agree": 3, "disagree": 0}, "on_each_pair's_order": {"agree": 3, "disagree": 0}, "mean_difference": 0.0357, "mean_absolute_difference_as_percent_of_the_mean_size": 4.9, "mean_absolute_difference_in_changes_between_members_as_percent_of_their_mean_size": 22.3}, "RPBE against PBEsol": {"on_each_member's_sign": {"agree": 3, "disagree": 0}, "on_each_pair's_order": {"agree": 3, "disagree": 0}, "mean_difference": -0.057, "mean_absolute_difference_as_percent_of_the_mean_size": 7.9, "mean_absolute_difference_in_changes_between_members_as_percent_of_their_mean_size": 26.8}}}, {"quantity": "Ehrlich–Schwoebel barrier, by exchange, in eV", "methods_and_checks": ["Plane-wave PAW in the DFT code. Sites and paths were searched on a learned potential that was corrected to each member's first method, and were converged in every semilocal one, while any hybrid's values are single points. The steps lie only four to six rows apart, and wider terraces weren't tried. That, the slab's thinness and its k-mesh can each move a small value by a large part of itself. An Ehrlich–Schwoebel barrier is the descent's saddle less that of the terrace's hop. Against 5 measured barriers along steps, r²SCAN+rVV10's median error is 35% (0.27 eV), and against 10 measured Ehrlich–Schwoebel barriers it is 0.15 eV (120% of their mean size), with 0.68 eV the worst. PBEsol's are 39% and 136%, and RPBE's 30% and 98%. Always guessing the median measured value would err by 18% and 0.05 eV (44%), so both miss our marks. It was noticed afterwards that one measured descent probably counts from a trap at the step's brink. Counted so, r²SCAN+rVV10's median error falls to 0.10 eV (85%), which still misses. Real steps have kinks, at which descent can be easier."], "members": [{"member": "a B step (with a triangular microfacet) of Rh(111)", "note": "Its own record lists a doubt.", "PBEsol": 0.143, "r²SCAN+rVV10": 0.075, "RPBE": 0.064}, {"member": "a close-packed step of Rh(100)", "note": "Its own record lists a doubt.", "PBEsol": 0.325, "r²SCAN+rVV10": 0.277, "RPBE": 0.191}, {"member": "an A step (with a square microfacet) of Rh(111)", "note": "Its own record lists a doubt.", "PBEsol": 0.395, "r²SCAN+rVV10": 0.357, "RPBE": 0.289}], "agreement": {"margin": 0.02, "all methods": {"on_each_member's_sign": {"agree": 3, "disagree": 0}, "on_each_pair's_order": {"agree": 3, "disagree": 0}}, "r²SCAN+rVV10 against PBEsol": {"on_each_member's_sign": {"agree": 3, "disagree": 0}, "on_each_pair's_order": {"agree": 3, "disagree": 0}, "mean_difference": -0.0513, "mean_absolute_difference_as_percent_of_the_mean_size": 17.8, "mean_absolute_difference_in_changes_between_members_as_percent_of_their_mean_size": 11.9}, "RPBE against PBEsol": {"on_each_member's_sign": {"agree": 3, "disagree": 0}, "on_each_pair's_order": {"agree": 3, "disagree": 0}, "mean_difference": -0.106, "mean_absolute_difference_as_percent_of_the_mean_size": 37.0, "mean_absolute_difference_in_changes_between_members_as_percent_of_their_mean_size": 21.8}}}, {"quantity": "energy at the step's foot, from the terrace, in eV", "methods_and_checks": ["Plane-wave PAW in the DFT code. Sites and paths were searched on a learned potential that was corrected to each member's first method, and were converged in every semilocal one, while any hybrid's values are single points. The steps lie only four to six rows apart, and wider terraces weren't tried. That, the slab's thinness and its k-mesh can each move a small value by a large part of itself. It is negative where the step's foot binds the adatom more strongly than the terrace does. It wasn't checked against measurements."], "members": [{"member": "a B step (with a triangular microfacet) of Rh(111)", "note": "Its own record lists a doubt.", "PBEsol": -0.604, "r²SCAN+rVV10": -0.593, "RPBE": -0.495}, {"member": "a close-packed step of Rh(100)", "note": "Its own record lists a doubt.", "PBEsol": -0.403, "r²SCAN+rVV10": -0.387, "RPBE": -0.339}, {"member": "an A step (with a square microfacet) of Rh(111)", "note": "Its own record lists a doubt.", "PBEsol": -0.896, "r²SCAN+rVV10": -0.896, "RPBE": -0.781}], "agreement": {"margin": 0.02, "all methods": {"on_each_member's_sign": {"agree": 3, "disagree": 0}, "on_each_pair's_order": {"agree": 3, "disagree": 0}}, "r²SCAN+rVV10 against PBEsol": {"on_each_member's_sign": {"agree": 3, "disagree": 0}, "on_each_pair's_order": {"agree": 3, "disagree": 0}, "mean_difference": 0.009, "mean_absolute_difference_as_percent_of_the_mean_size": 1.4, "mean_absolute_difference_in_changes_between_members_as_percent_of_their_mean_size": 3.2}, "RPBE against PBEsol": {"on_each_member's_sign": {"agree": 3, "disagree": 0}, "on_each_pair's_order": {"agree": 3, "disagree": 0}, "mean_difference": 0.096, "mean_absolute_difference_as_percent_of_the_mean_size": 15.1, "mean_absolute_difference_in_changes_between_members_as_percent_of_their_mean_size": 10.3}}}, {"quantity": "adsorption energy at the step's foot, in eV", "methods_and_checks": ["Plane-wave PAW in the DFT code. Sites and paths were searched on a learned potential that was corrected to each member's first method, and were converged in every semilocal one, while any hybrid's values are single points. The steps lie only four to six rows apart, and wider terraces weren't tried. That, the slab's thinness and its k-mesh can each move a small value by a large part of itself. An adsorption energy is from the clean slab and the free atom, and is negative where the atom binds. Against 26 measured adsorption energies of metal atoms, nearly all on metals, r²SCAN+rVV10's median error is 26% (0.53 eV; always guessing the measured median gives 15%), and it binds too strongly in 21. That misses our mark of 10%."], "members": [{"member": "a B step (with a triangular microfacet) of Rh(111)", "note": "Its own record lists a doubt.", "PBEsol": -7.659, "r²SCAN+rVV10": -6.806, "RPBE": -6.395}, {"member": "a close-packed step of Rh(100)", "note": "Its own record lists a doubt.", "PBEsol": -8.029, "r²SCAN+rVV10": -7.188, "RPBE": -6.759}, {"member": "an A step (with a square microfacet) of Rh(111)", "note": "Its own record lists a doubt.", "PBEsol": -7.995, "r²SCAN+rVV10": -7.132, "RPBE": -6.717}], "agreement": {"margin": 0.02, "all methods": {"on_each_member's_sign": {"agree": 3, "disagree": 0}, "on_each_pair's_order": {"agree": 3, "disagree": 0}}, "r²SCAN+rVV10 against PBEsol": {"on_each_member's_sign": {"agree": 3, "disagree": 0}, "on_each_pair's_order": {"agree": 3, "disagree": 0}, "mean_difference": 0.852, "mean_absolute_difference_as_percent_of_the_mean_size": 10.8, "mean_absolute_difference_in_changes_between_members_as_percent_of_their_mean_size": 5.9}, "RPBE against PBEsol": {"on_each_member's_sign": {"agree": 3, "disagree": 0}, "on_each_pair's_order": {"agree": 3, "disagree": 0}, "mean_difference": 1.27, "mean_absolute_difference_as_percent_of_the_mean_size": 16.1, "mean_absolute_difference_in_changes_between_members_as_percent_of_their_mean_size": 3.8}}}]}